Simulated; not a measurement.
{"formula": "Ba2AuIn3", "space_group": "Cm", "property": "orbital make-up of the electronic states", "method": {"name": "r²SCAN, with Löwdin's projections of the states", "program": "our DFT code", "known_error": "In our tests on 61 crystals, our DFT code and VASP agreed within 0.05 eV on a centre and 1 point on a share nine times in ten, but another choice of orbitals often changes a share by 10 to 60% of itself, and typically moves a centre by 0.1 eV, or by 0.3 for an early metal's d and 0.7 for a metal's p."}, "notes": ["Our DFT code projects the states on free atoms' orbitals, made orthogonal by Löwdin's method, and our own script averages over energy, so counts and shares are approximate.", "A shell's centre is the mean energy of the middle 80% of its filled states, over all its element's atoms, and its marks are the means around their 10% and 90% points. Its count includes its share of the bonds, so a formally empty shell has one too.", "Energies are from the Fermi level, and states are counted down to −12 eV, or −17 for Ba 5p, In 5s and In 5p. A shell may have gaps between its marks, so its centre is a mean and needn't be a level. Weight in a distant band can pull a mark far out, and the centre too.", "Densities of states are of both spins, and are converged to about 5%, except beside narrow peaks and in dips. Those at the Fermi level are averaged over about 0.1 eV, so beside a steep edge they take in its tail.", "The rest of the states lies in shells that aren't named, such as most elements' outer s, or in no orbital, as between the atoms. Most metals' empty p shells aren't projected on, so their neighbours' counts and shares take in part of that weight.", "The empty d shell of Ba is projected on for the shares, and not for the counts.", "The d shell of Ba is wide enough to take in part of the neighbours' states, so its weight at the Fermi level can be too high.", "These states are calculated without spin–orbit coupling, which would split Au 5d, Ba 5p and In 5p."], "caution": "The crystal's structure or ground state is in some doubt; see the notes after the results.", "values": {"filled_shells": {"Ba 5p": {"electrons_per_atom": 5.9, "centre_eV": -13.99, "lower_mark_eV": -14.3, "upper_mark_eV": -13.6}, "Au 5d": {"electrons_per_atom": 9.7, "centre_eV": -4.27, "lower_mark_eV": -4.8, "upper_mark_eV": -3.7}, "In 5s": {"electrons_per_atom": 1.4, "centre_eV": -5.37, "lower_mark_eV": -7.3, "upper_mark_eV": -2.1}, "In 5p": {"electrons_per_atom": 2.5, "centre_eV": -2.09, "lower_mark_eV": -7.0, "upper_mark_eV": -0.4}}, "states_at_the_fermi_level_per_eV_per_atom": 0.64, "mean_states_per_eV_per_atom_in_ranges_from_the_fermi_level": {"−1.5 to 0 eV": 0.59, "−0.3 to 0 eV": 0.49, "0 to 0.3 eV": 0.64, "0 to 1.5 eV": 0.55}, "shares_at_the_fermi_level_percent": {"In 5p": 50, "Ba 5d": 37, "In 5s": 3, "Au 5d": 2, "the rest": 8}, "states_at_the_fermi_level_per_eV_per_atom_of_its_element": {"Ba 5d": 0.7, "Au 5d": 0.081, "In 5s": 0.043, "In 5p": 0.63}}, "structure": {"cell": {"a": 11.936, "b": 5.065, "c": 8.398, "beta": 132.63}, "sites": [["Ba", "2a", 0, 0, 0], ["Ba", "2a", 0.0992, 0, 0.6064], ["Au", "2a", 0.3846, 0, 0.5894], ["In", "2a", 0.388, 0, 0.2086], ["In", "2a", 0.7057, 0, 0.0204], ["In", "2a", 0.7246, 0, 0.4076]], "relaxed_in": "r²SCAN", "starting_structure": "a calculated one from the Materials Project"}, "ground_state": {"method": "r²SCAN", "program": "our DFT code", "energy_above_hull_meV_per_atom": 40, "magnetic_order": "ferromagnetic", "kind_of_order_is_decided_in_this_method": false}, "notes_on_the_results": {"notes": ["Within 1.5 eV of the Fermi level the density of states, per eV and atom and averaged over about 0.1 eV, is highest (0.90) at +1.05 eV. Within 1.5 eV of the Fermi level it is lowest (0.20) at +0.70 eV.", "The remaining notes are on the crystal's structure and ground state.", "The magnetic order is undecided, since no order with opposed spins was tried. DFT often gives a metal weak moments that the real one lacks, so this one's may not be real."]}, "run_times": {"this_property": ["Our DFT code, r²SCAN single point with density of states, 2 runs (6 atoms, 8×8×8 k-mesh, 15×15×15 k-mesh for the density of states, spin-polarised): 3.5 to 3.6 min each on 16 vCPUs (AMD EPYC).", "Of these, the runs added for the analysis of the shells (methods run: r²SCAN) used 58 vCPU-minutes.", "Of these, the runs added for the analysis of the Fermi level (methods run: r²SCAN) used 57 vCPU-minutes.", "A calculation may also rest on runs that weren't added for it."]}}